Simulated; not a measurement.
{"property": "capture of carriers at a defect's level", "host": "4H-SiC", "formula": "SiC", "space_group": "P6_3mc", "defect": "Ni on a site of Si", "symbol": "Ni_Si", "level": "(-1/-2)", "lies_on": "the hexagonal site of Si", "series": ["Capture at the levels of Ni_Si in 4H-SiC", "Capture at the (-1/-2) level of Ni_Si in 4H-SiC, alone and with a neighbouring defect", "Capture at the (-1/-2) level of defects on a site of Si in 4H-SiC", "Capture at the (-1/-2) level of Ni on a group-IV site, in several hosts"], "method": "Every value is calculated by DFT, and not measured, in our plane-wave PAW DFT code. Each is under its method's name: the screened hybrid HSE06; DD-r²SCAN, which is r²SCAN with a share of 1/ε∞ = 0.151 of unscreened exact exchange; the middle-range hybrid HISS; or plain r²SCAN, whose gap is too narrow. The cell has 160 sites, on r²SCAN's lattice, with a shifted 2×2×2 k-mesh and smooth cutoffs centred on 390 eV (HSE06 and HISS) and 480 eV (DD-r²SCAN and r²SCAN). Each charge's start came from a search of many sites, shapes and spins in r²SCAN and HSE06. HSE06 relaxed those starts. To find two states that a downhill path joins, one charge's structure is then given the other charge and relaxed. Each method relaxed both states at those spins, and followed each along the line through the minima, with closed shells kept unpolarised. Lower electronic states were searched for at both minima's structures, and not at the other points. The points take a looser SCF tolerance than the default, which moved a test's energy by under 0.2 meV. Where the carrier leaves its orbital on the defect, the difference of the two curves is extended as a straight line. Levels have Kumagai and Oba's correction (Phys. Rev. B 89, 195205), and count from that method's own band edges. The ions beyond the cell are added, as a second vibration that a point charge displaces, to the relaxation energies, Huang–Rhys factors, light, barriers and cross-sections. Cross-sections follow Alkauskas, Yan and Van de Walle (Phys. Rev. B 90, 075202), on each method's anharmonic curves. All take HSE06's electron–phonon coupling with the bands within 26 meV of the edge, uncorrected for the cell's charge, and a point charge's Sommerfeld factor at HSE06's harmonic mean mass. That analysis is by our own code. There is no spin–orbit coupling, dispersion term, vibrational entropy or narrowing of the gap by vibrations.", "lab_check": {"result": "This kind missed most of the marks that were set before it was compared with measurements. Only its levels passed. The figures are HSE06's, mostly for Si, Ge and GaN, and no gate oxide or silicon nitride was checked.", "levels": "Passed in HSE06 and DD-r²SCAN, and missed in the other two. 55 of 57 were found, and missed by 0.13 eV on average (10% of the gap), and by up to 0.67. DD-r²SCAN's missed by 0.13, HISS's by 0.18 and r²SCAN's by 0.28. Differences within a host missed by 0.14 eV, which is 90% of their mean size, though those over 0.2 eV had the right sign in 93% of pairs. The only three in oxides (Ga₂O₃ and ZnO) were all about 0.4 eV too shallow (34 to 71% of their depth). HSE06's gaps of GaN and AlN are 8% too narrow, and the other hybrids' 5 to 16% too wide. Oxides' gaps may be further off.", "relaxation_energies": "Missed. 20 were too large by 0.17 eV on average (53% of the measured mean), as an offset and not a factor, and the other hybrids' were larger still. In GaN about 0.07 eV of that comes from how the measured ones are defined. Changes within a host were good to 28%, and those over 0.1 eV had the right sign in 96% of pairs. Ten phonon energies were 37% too low, largely as they leave out the ions beyond the cell.", "light": "Missed. All 16 energies were too low, by 0.45 eV on average (17%; DD-r²SCAN's missed by 12% and HISS's by 11%) and by up to 1.3 in ZnO, though changes over 0.2 eV within a host all had the right sign. Ten widths in GaN were within 11% on average, but their order was unreliable.", "cross_sections": "Missed badly. 30 of 44 got a value. The 16 that release under three times their relaxation energy were off by a median factor of 10, and by up to 10⁵. The other 14 were off by a median factor of about 6,000, and by up to 10¹⁰ or more, nearly all too low, as were all 7 at attractive centres.", "barriers": "Missed. The cross-sections' own had a value for only 11, which missed by 0.02 eV on average, or as much as their size. Of the 16 classical barriers on the curves, 8 were under 0.1 eV, and the rest were 0.12 to 2.3 eV. So a high barrier or a small cross-section here doesn't show that the real capture is slow."}, "known_error": "A random sample, of 69 levels of 25 defects, was repeated in HSE06 in a cell about twice as large, at one k-point. In gaps over 2 eV the levels moved by 0.3% of the gap on average, the relaxation energies by 1.5% of their mean and the barriers by 5% of theirs. In narrower gaps those were 1.3%, 7% and 27%, the last mostly in a few cases. Cross-sections typically moved under twofold, but at worst by over 10⁵ (in Ge). By the later, fuller set of those repeats, about one in nine distances between the minima, and one in seven Huang–Rhys factors, moved by 10% or more. Searching 26 crossings in all coordinates changed their barriers by about 20% of their mean, and lowered 5 by over 0.1 eV. In a small cell, VASP's HSE06 repeated 172 sums of the two relaxation energies to 0.3% of their mean in the wider gaps, and to 0.5% in the narrower. In one more it ended in another electronic state, and was 55% higher. A barrier that rests on an extended curve is rough. Searching 47 defects again, with three times the random moves, found a state that was over 0.1 eV lower at 5 of their 154 stable charges (3%), all in oxides.", "definitions": "Q is the mass-weighted distance along the straight line from the higher charge's minimum (x = 0) to the lower's (x = 1). A charge's relaxation energy is its energy at the other's structure above its own minimum. Its phonon energy is from the cell's curvature along Q about that minimum, and its Huang–Rhys factor counts the phonons in its relaxation. A barrier on the curves is the least classical energy at which the two states meet, with the carrier at its band's edge. Tunnelling or a crossing off the line can make a real activation energy far lower, and a repulsive centre's field adds to it. Marcus's is (released − λ)²/4λ, for the mean relaxation energy λ, where the two are within twofold. A capture is inverted if it releases more than the final charge's relaxation energy. Light's energies are vertical ones, between the level and that band's edge. They're given where they lie in the gap and both charges keep the carrier on the defect, and don't show that it glows. A width is at half height, for a Gaussian. It takes one vibration along the line for all those in the cell, and so is narrower than they would give wherever soft and stiff ones both take part. A cross-section is for direct capture by many phonons alone, into one final structure, and is the coefficient over √(3kT/m), with the density-of-states mass. It leaves out capture through excited or hydrogen-like states, other vibrations, Auger capture and light, so a real one can be far larger. The carrier is taken to be in its band, though many oxides trap holes by themselves. A host's atom between the sites, with an empty site beside it, has sometimes just swung aside by about 1 Å, with its bonds whole. A small v is a vacancy.", "band_gap_eV": {"HSE06": 3.14, "DD-r²SCAN": 3.5, "HISS": 3.68, "r²SCAN": 2.61}, "level_above_valence_band_eV": {"HSE06": 2.27, "DD-r²SCAN": 2.42, "HISS": 2.36, "r²SCAN": 2.13}, "distance_between_the_minima_u½Å": {"HSE06": 0.67, "DD-r²SCAN": 0.69, "HISS": 0.66, "r²SCAN": 0.67}, "longest_move_of_an_atom_Å": {"HSE06": 0.09, "DD-r²SCAN": 0.09, "HISS": 0.09, "r²SCAN": 0.07}, "part_of_each_relaxation_energy_from_ions_beyond_the_cell_eV": 0.09, "states": [{"charge": -1, "net_spin_μB": 3, "structure_in_HSE06": "One Ni lies on a 4-fold site of Si, with 4 C at 1.97 to 1.99 Å.", "relaxation_energy_eV": {"HSE06": 0.3, "DD-r²SCAN": 0.3, "HISS": 0.33, "r²SCAN": 0.25}, "phonon_energy_meV": {"HSE06": 63, "DD-r²SCAN": 61, "HISS": 69, "r²SCAN": 56}, "Huang_Rhys_factor": {"HSE06": 4.1, "DD-r²SCAN": 4.3, "HISS": 4.3, "r²SCAN": 3.7}}, {"charge": -2, "net_spin_μB": 2, "structure_in_HSE06": "One Ni lies on a 4-fold site of Si, with 4 C at 2.01 to 2.03 Å.", "relaxation_energy_eV": {"HSE06": 0.3, "DD-r²SCAN": 0.31, "HISS": 0.34, "r²SCAN": 0.25}, "phonon_energy_meV": {"HSE06": 63, "DD-r²SCAN": 62, "HISS": 70, "r²SCAN": 56}, "Huang_Rhys_factor": {"HSE06": 4.1, "DD-r²SCAN": 4.3, "HISS": 4.3, "r²SCAN": 3.7}}], "electron_capture": {"reaction": "Ni_Si(-1) + e⁻ → Ni_Si(-2)", "centre": "repulsive", "energy_released_eV": {"HSE06": 0.87, "DD-r²SCAN": 1.08, "HISS": 1.32, "r²SCAN": 0.47}, "barrier_rests_on_an_extended_curve_in": "HSE06 and HISS", "barrier_on_the_curves_eV": {"r²SCAN": 0.05}, "Marcus's_barrier_eV": {"HSE06": 0.27, "DD-r²SCAN": 0.49, "HISS": 0.71, "r²SCAN": 0.05}, "emitted_light_eV": {"HSE06": 0.57, "DD-r²SCAN": 0.78, "HISS": 0.98, "r²SCAN": 0.22}, "its_width_at_0_K_eV": {"HSE06": 0.37, "DD-r²SCAN": 0.37, "HISS": 0.4}, "absorbed_light_that_frees_the_carrier_eV": {"HSE06": 1.17, "DD-r²SCAN": 1.39, "HISS": 1.66, "r²SCAN": 0.73}, "direct_multiphonon_cross_section_at_300_K_cm²": {"HSE06": 4.8e-19, "DD-r²SCAN": 3.7e-20, "HISS": 4.4e-21, "r²SCAN": 9.6e-18}, "its_range_among_the_hybrids_in_decades": 2.0, "in_HSE06": {"coupling_eV_per_u½Å": 0.036, "coupling_taken_at": "Ni_Si(-2)", "Sommerfeld_factor_at_300_K": 0.014, "coefficient_at_300_K_cm³_per_s": 9.5e-12, "cross_section_cm²": {"150 K": 1.1e-19, "450 K": 1.2e-18}, "its_activation_energy_near_300_K_eV": 0.06}}, "hole_capture": {"reaction": "Ni_Si(-2) + h⁺ → Ni_Si(-1)", "centre": "attractive", "energy_released_eV": {"HSE06": 2.27, "DD-r²SCAN": 2.42, "HISS": 2.36, "r²SCAN": 2.13}, "barrier_rests_on_an_extended_curve_in": "HSE06, DD-r²SCAN and HISS", "barrier_on_the_curves_eV": {"HSE06": "over 2.5", "DD-r²SCAN": "over 2.5", "HISS": "over 2.5", "r²SCAN": "over 2.5"}, "Marcus's_barrier_eV": {"HSE06": "over 2.5", "DD-r²SCAN": "over 2.5", "HISS": "over 2.5", "r²SCAN": "over 2.5"}, "emitted_light_eV": {"HSE06": 1.97, "DD-r²SCAN": 2.11, "HISS": 2.02, "r²SCAN": 1.88}, "its_width_at_0_K_eV": {"HSE06": 0.36, "DD-r²SCAN": 0.36, "HISS": 0.39, "r²SCAN": 0.33}, "absorbed_light_that_frees_the_carrier_eV": {"HSE06": 2.57, "DD-r²SCAN": 2.73, "HISS": 2.7, "r²SCAN": 2.39}, "doubts_on_the_cross_section": "In HSE06 the capture releases over three times its relaxation energy, where one vibration gives far too little, and other routes usually take over. The coupling along the line is very weak, as it is where symmetry forbids it, so other vibrations, or a band just past the edge, may carry the capture. The coupling is that of one of several orbitals of nearly the same energy, so the carrier's own may differ. An attractive centre often captures much faster through its hydrogen-like states.", "direct_multiphonon_cross_section_at_300_K_cm²": {"HSE06": "under 1e-24", "DD-r²SCAN": "under 1e-24", "HISS": "under 1e-24", "r²SCAN": "under 1e-24"}, "in_HSE06": {"coupling_eV_per_u½Å": 0.002, "coupling_taken_at": "Ni_Si(-1)", "Sommerfeld_factor_at_300_K": 27.0}}, "agreement_between_methods": {"the_level_lies": {"in the gap's upper half": "HSE06, DD-r²SCAN, HISS and r²SCAN"}, "the_lower_barrier_on_the_curves_is": {"the electron's": "HSE06, DD-r²SCAN, HISS and r²SCAN"}, "the_electron's_capture_is": {"inverted": "HSE06, DD-r²SCAN, HISS and r²SCAN"}, "the_hole's_capture_is": {"inverted": "HSE06, DD-r²SCAN, HISS and r²SCAN"}, "range_of_λ_among_the_hybrids_as_percent_of_its_mean": 12}, "atoms_in_HSE06": {"orbital_that_takes_the_carrier": "By Löwdin's projections at x = 0.5 and one k-point, which can make like atoms differ, it has 54% on Ni1 (mostly d) and 20% on C4 (mostly p), and 2% on the half of the atoms that is furthest from the defect.", "bonds_and_near_distances_that_change_most_Å_from_-1_to_-2": ["C4–Ni1 1.985 → 2.028", "C3–Ni1 1.974 → 2.016", "C2–Ni1 1.973 → 2.014", "C1–Ni1 1.973 → 2.014", "Si2–C1 1.852 → 1.818", "Si1–C3 1.852 → 1.818"], "columns": "atom | place at x = 0, in Å from the defect's middle | move to x = 1, in Å | moments at x = 0 and 1, in μB | Bader charges likewise", "nearest_atoms": ["Ni1 | 0.00 0.00 0.00 | 0.00 0.00 0.05 | 1.73 1.53 | 0.85 0.79", "C1 | 0.00 1.86 -0.66 | 0.00 0.02 -0.02 | 0.17 0.06 | -2.54 -2.66", "C2 | 1.61 -0.93 -0.66 | 0.02 -0.01 -0.02 | 0.17 0.06 | -2.53 -2.66", "C3 | -1.61 -0.93 -0.66 | -0.02 -0.01 -0.02 | 0.16 0.06 | -2.54 -2.66", "C4 | 0.00 0.00 1.99 | 0.00 0.00 0.09 | 0.15 0.03 | -2.54 -2.72", "Si1 | -1.54 -0.89 -2.51 | 0.00 0.00 0.01 | 0.03 0.01 | 2.86 2.87", "Si2 | 0.00 1.78 -2.51 | 0.00 0.00 0.01 | 0.03 0.01 | 2.87 2.87"]}, "curves_in_HSE06": {"columns": "x | Q in u½Å | the cell's energy in eV above its own minimum, of Ni_Si(-1) | of Ni_Si(-2). Brackets mark a point that the curve leaves out, as one charge's electrons are changing their state there or before it, and a dash one that wasn't obtained.", "points": ["-3.55 | -2.37 | 2.593 | –", "-2.60 | -1.73 | 1.397 | –", "-1.69 | -1.13 | 0.598 | (1.402)", "-0.82 | -0.55 | 0.140 | 0.696", "0.00 | 0.00 | 0.000 | 0.213", "0.25 | 0.17 | 0.013 | 0.120", "0.50 | 0.33 | 0.052 | 0.053", "0.75 | 0.50 | 0.118 | 0.013", "1.00 | 0.67 | 0.209 | 0.000", "1.81 | 1.21 | 0.684 | 0.141", "2.67 | 1.78 | 1.483 | 0.601", "3.54 | 2.37 | 2.602 | 1.400", "4.46 | 2.98 | (4.067) | 2.599"]}, "host_crystal": {"primitive_cell_Å": ["3.0779 0.0000 0.0000", "-1.5390 2.6655 0.0000", "0.0000 0.0000 10.0772"], "supercell_matrix": [[0, 4, 0], [2, -1, -1], [-5, -2, 0]], "nearest_image_Å": 12.3, "means_over_directions_in_r²SCAN": {"optical_permittivity": 6.64, "static_permittivity": 10.0, "mean_longitudinal_optical_phonon_meV": 121}, "masses_of_one_band_and_valley_in_HSE06": {"electron": {"density_of_states": 0.35, "harmonic_mean": 0.34}, "hole": {"density_of_states": 1.6, "harmonic_mean": 0.68}}}, "run_times": ["HSE06 relaxation and search for lower electronic states in our DFT code, 3 runs (160 atoms): 24 to 35 s each on one H100.", "HSE06 in our DFT code: both charges' relaxations, the points of both curves, and the searches for lower electronic states (160 atoms): 253 s on one H100.", "HSE06 relaxation of the perfect supercell, and band edges in the primitive cell, in our DFT code (160 atoms): 12 s on one H200.", "HSE06 electron–phonon couplings with the band edges in our DFT code (160 atoms): 167 s on one H100.", "DD-r²SCAN in our DFT code: both charges' relaxations, the points of both curves, and the searches for lower electronic states (160 atoms): 360 s on one H100.", "DD-r²SCAN relaxation of the perfect supercell, and band edges in the primitive cell, in our DFT code (160 atoms): 13 s on one H200.", "HISS in our DFT code: both charges' relaxations, the points of both curves, and the searches for lower electronic states (160 atoms): 315 s on one H100.", "HISS relaxation of the perfect supercell, and band edges in the primitive cell, in our DFT code (160 atoms): 33 s on one H200.", "r²SCAN in our DFT code: both charges' relaxations, the points of both curves, and the searches for lower electronic states (160 atoms): 1,355 s on 32 vCPUs (Intel Xeon).", "r²SCAN relaxation of the perfect supercell, and band edges in the primitive cell, in our DFT code (160 atoms): 26 s on 32 vCPUs (AMD EPYC)."]}